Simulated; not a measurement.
{"formula": "Cs2Pd2RhS4", "space_group": "Fmmm", "property": "effective masses", "method": {"name": "r²SCAN+rVV10 without spin–orbit coupling or phonons, as the bare bands' conductivity masses, averaged over each edge's carriers at 300 K", "program": "The DFT code and BoltzTraP2 26.3.1", "known_error": "Our tests don't cover masses that fail their checks, or that are from a gap under 0.1 eV."}, "notes": ["Values are capped at 50 mₑ. A heavier mass is only rough, and the interpolation's noise can make it far too light.", "The remaining notes are on the crystal's structure and ground state.", "r²SCAN+rVV10 can choose the wrong magnetic order, or give one to a crystal that really has none."], "caution": "Some of these results are doubtful; see the notes after them.", "structure": {"cell": {"a": 6.28, "b": 10.417, "c": 14.181}, "sites": [["Cs", "8i", 0, 0, 0.3372], ["Pd", "8e", 0.25, 0.25, 0], ["Rh", "4a", 0, 0, 0], ["S", "16m", 0, 0.1687, 0.1087]], "relaxed_in": "r²SCAN+rVV10", "starting_structure": "a calculated one from the Open Quantum Materials Database"}, "values": {"electron_mass_mₑ": null, "hole_mass_mₑ": null}, "ground_state": {"method": "r²SCAN+rVV10", "program": "dft", "energy_above_hull_meV_per_atom": 32, "magnetic_order": "ferromagnetic", "kind_of_order_is_decided_in_this_method": false}, "notes_on_the_results": {"notes": ["Carrier masses, by BoltzTraP2 on the DFT code's bands in r²SCAN+rVV10 without spin–orbit coupling, whose gap is 0.07 eV. They are averaged over the carriers in all of a band edge's valleys at 300 K, with one relaxation time. Below, k is in the reciprocal axes of the conventional cell. The figures in these notes are only a guide, and aren't given as values.", "Electrons, whose edge lies at the zone-boundary point k = (0, 1, 1): 4.72 mₑ along b, 9.52 along a and 14.3 along c, with a harmonic mean of 7.75. Their density-of-states mass, that of one band with both spins which would hold as many carriers as all their valleys do, is 5.83 mₑ. At the edge's own wavevector, the next band of its spin lies 1.09 eV higher. Among the states within 0.1 eV of the edge, that vertical distance falls to about 0.70 eV. The other spin's edge lies about 0.69 eV higher.", "Holes, whose edge lies at the zone-boundary point k = (0, 0, 1): 0.89 mₑ along b, 2.21 along a and 220 along c, with a harmonic mean of 1.90. Their density-of-states mass, that of one band with both spins which would hold as many carriers as all their valleys do, is 2.44 mₑ. At the edge's own wavevector, the next band of its spin lies 1.37 eV lower. Among the states within 0.1 eV of the edge, that vertical distance falls to about 1.12 eV. The other spin's edge lies about 0.37 eV lower.", "With a gap under 0.1 eV the masses are unsure, since a slight error in the levels could close it, or change a light mass greatly.", "The remaining notes are on the crystal's structure and ground state.", "The magnetic order is undecided, since the lowest states are too close to rank with confidence.", "Calculated moments can open a gap as narrow as this crystal's in one that is really a metal, as r²SCAN's do in TaSe₂, though a real gap may also be wider.", "The ground state leaves out spin–orbit coupling, which is strong on Rh, and can change or remove the moments, and with them the order and any gap."]}, "run_times": {"this_property": ["r²SCAN+rVV10 single point with band energies, 5 runs (9 atoms, 384 k-points, spin-polarised): from 18 s (bands at 48 k-points) to 67 s (bands at 242 k-points) on 16 vCPUs, summing to 2.7 min.", "BoltzTraP2, band interpolation and Boltzmann transport (9 atoms, 3 bands, 498 irreducible k-points): 8 s on 4 vCPUs (AMD EPYC).", "Together these used 44 vCPU-minutes."]}}